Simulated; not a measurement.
{"formula": "Sc2ZrCu4Ge4", "space_group": "Immm", "property": "electric field gradients and quadrupole couplings", "method": {"name": "r²SCAN", "program": "dft", "known_error": "In our tests on 74 crystals, 83 quadrupole couplings of various elements lay typically 10% from the measured ones, and within 25% four times in five, though small ones can be far off."}, "notes": ["The gradients are for atoms at rest. Vzz is the tensor's principal value of largest size. A coupling is the size of eQVzz/h, for the isotope's tabulated quadrupole moment Q (Stone, IAEA, INDC(NDS)-0833, 2021). A site's number counts its element's sites in the structure's order."], "caution": "Some of these results are doubtful; see the notes after them.", "structure": {"cell": {"a": 4.006, "b": 6.515, "c": 13.215}, "sites": [["Sc", "4i", 0, 0, 0.3737], ["Zr", "2b", 0, 0.5, 0.5], ["Cu", "8l", 0, 0.1922, 0.1718], ["Ge", "4g", 0, 0.3052, 0], ["Ge", "4j", 0.5, 0, 0.2177]], "relaxed_in": "r²SCAN", "starting_structure": "a calculated one from the Open Quantum Materials Database"}, "values": {"sites": {"Sc": {"Vzz_1e21_V_per_m2": 1.26, "asymmetry": 0.07, "isotope": "45Sc", "quadrupole_coupling_size_MHz": 6.7, "highest_NQR_line_MHz": 1.44}, "Zr": {"Vzz_1e21_V_per_m2": 2.71, "asymmetry": 0.3, "isotope": "91Zr", "quadrupole_coupling_size_MHz": 11.5, "highest_NQR_line_MHz": 3.39}, "Cu": {"Vzz_1e21_V_per_m2": -1.7, "asymmetry": 0.08, "Vzz_axis": "towards a neighbouring Cu", "isotope": "63Cu", "quadrupole_coupling_size_MHz": 9.03, "highest_NQR_line_MHz": 4.52}, "Ge1": {"Vzz_1e21_V_per_m2": 7.27, "asymmetry": 0.21, "isotope": "73Ge", "quadrupole_coupling_size_MHz": 34.4, "highest_NQR_line_MHz": 5.72}, "Ge2": {"Vzz_1e21_V_per_m2": 6.97, "asymmetry": 0.4, "isotope": "73Ge", "quadrupole_coupling_size_MHz": 33.0, "highest_NQR_line_MHz": 5.43}}}, "ground_state": {"method": "r²SCAN", "program": "dft", "energy_above_hull_meV_per_atom": 0, "magnetic_order": "none"}, "notes_on_the_results": {"notes": ["Among the atoms of Cu, Vzz lies along 2 different directions.", "By Löwdin's projections, Cu's d orbitals hold 9.71 electrons, and dxy + dx²−y² − (dxz + dyz)/2 − dz² is +0.01, with z along the axis of Vzz. These counts move charge from anions to cations, so they compare only between sites with like neighbours, and to about 0.03 electron. A positive imbalance makes Vzz more positive, but uneven p orbitals, which aren't counted, often outweigh it.", "At Sc, Zr, Ge1 and Ge2, a coarser mesh of k-points may change the gradient by up to a quarter, or by 0.04 × 10²¹ V/m² where it is small."]}, "run_times": {"this_property": ["r²SCAN single point with electric field gradients (11 atoms, 1,080 k-points): 16 s on 16 vCPUs (AMD EPYC).", "r²SCAN single point with electric field gradients (11 atoms, 480 k-points): 31 s on 4 vCPUs (AMD EPYC).", "r²SCAN single point (11 atoms, 480 k-points): 41 s on 4 vCPUs (AMD EPYC).", "Together these used 9.1 vCPU-minutes."]}}